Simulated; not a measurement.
{"formula": "Sr3P14", "space_group": "P2_1/c", "property": "electric field gradients and quadrupole couplings", "method": {"name": "r²SCAN", "program": "dft", "known_error": "In our tests on 74 crystals, 83 quadrupole couplings of various elements lay typically 10% from the measured ones, and within 25% four times in five, though small ones can be far off."}, "notes": ["The gradients are for atoms at rest. Vzz is the tensor's principal value of largest size. A coupling is the size of eQVzz/h, for the isotope's tabulated quadrupole moment Q (Stone, IAEA, INDC(NDS)-0833, 2021). A site's number counts its element's sites in the structure's order.", "The remaining notes are on the crystal's structure and ground state.", "The gap in r²SCAN is typically 20 to 30% too narrow, by our tests."], "caution": "Some of these results are doubtful; see the notes after them.", "structure": {"cell": {"a": 6.386, "b": 12.804, "c": 11.782, "beta": 122.72}, "sites": [["Sr", "2a", 0, 0, 0], ["Sr", "4e", 0.1954, 0.1578, 0.3872], ["P", "4e", 0.0273, 0.1472, 0.6461], ["P", "4e", 0.2454, 0.2273, 0.1376], ["P", "4e", 0.2526, 0.0021, 0.684], ["P", "4e", 0.2792, 0.0822, 0.859], ["P", "4e", 0.3796, 0.7079, 0.7287], ["P", "4e", 0.3888, 0.6758, 0.5485], ["P", "4e", 0.4266, 0.5516, 0.8186]], "relaxed_in": "r²SCAN", "starting_structure": "a calculated one from the Materials Project"}, "values": {"sites": {"Sr1": {"Vzz_1e21_V_per_m2": -3.13, "asymmetry": 0.82, "Vzz_axis": "towards a neighbouring P", "isotope": "87Sr", "quadrupole_coupling_size_MHz": 23.1, "highest_NQR_line_MHz": 3.63}, "Sr2": {"Vzz_1e21_V_per_m2": 2.67, "asymmetry": 0.63, "Vzz_axis": "at 80° to its shortest bond (to P)", "isotope": "87Sr", "quadrupole_coupling_size_MHz": 19.7, "highest_NQR_line_MHz": 3.17}, "P1": {"Vzz_1e21_V_per_m2": -7.11, "asymmetry": 0.66}, "P2": {"Vzz_1e21_V_per_m2": 10.3, "asymmetry": 0.88}, "P3": {"Vzz_1e21_V_per_m2": -7.6, "asymmetry": 0.58}, "P4": {"Vzz_1e21_V_per_m2": -7.78, "asymmetry": 0.59}, "P5": {"Vzz_1e21_V_per_m2": -9.21, "asymmetry": 0.11}, "P6": {"Vzz_1e21_V_per_m2": 10.5, "asymmetry": 1.0}, "P7": {"Vzz_1e21_V_per_m2": 11.2, "asymmetry": 0.9}}}, "ground_state": {"method": "r²SCAN", "program": "dft", "energy_above_hull_meV_per_atom": 3, "magnetic_order": "none"}, "notes_on_the_results": {"notes": ["Where the asymmetry is near 1, Vzz's sign and axis say little."]}, "run_times": {"this_property": ["r²SCAN single point with electric field gradients (34 atoms, 48 k-points): 17 s on 16 vCPUs (AMD EPYC)."]}}